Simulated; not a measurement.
{"formula": "Ti3RuTe6", "space_group": "R-3", "property": "magnetic ordering temperature, exchange couplings and magnons", "method": {"name": "r²SCAN linear response, with a classical Monte Carlo", "program": "The DFT code and UppASD 6.0.2"}, "notes": ["The spins are turned slightly, with all the electrons free to relax, and the energy is mapped on E = −Σ J e·e over pairs of unit vectors, so a positive J favours parallel spins.", "The Curie–Weiss temperature is much rougher than an ordering temperature, and can have the wrong sign where couplings compete.", "A coupling's neighbours are the number of such pairs that an atom of its first site has, on average.", "An element's sites are numbered as they come in the structure.", "The values leave out spin–orbit coupling.", "The remaining notes are on the crystal's structure and ground state.", "r²SCAN can give a metal moments that are too large, or that the real one lacks, and can choose the wrong order."], "caution": "Some of these results are doubtful; see the notes after them.", "structure": {"cell": {"a": 6.7, "c": 18.87}, "sites": [["Ti", "3a", 0, 0, 0], ["Ti", "6c", 0, 0, 0.3349], ["Ru", "3b", 0, 0, 0.5], ["Te", "18f", 0.0002, 0.3372, 0.4216]], "relaxed_in": "r²SCAN", "starting_structure": "a calculated one from the Open Quantum Materials Database"}, "values": {"curie_temperature_K": 151, "mean_field_temperature_K": 220, "curie_weiss_temperature_K": 212, "model_keeps_the_order": true, "magnon_bandwidth_meV": 300, "mean_spins_with_what_they_induce_μB": {"Ti1": 0.83, "Ti2": 0.52}, "chief_couplings": [{"pair": "Ti1–Ti2", "distance_Å": 3.87, "neighbours": 6, "J_meV": 7.94}, {"pair": "Ti1–Ti2", "distance_Å": 6.32, "neighbours": 2, "J_meV": 6.43}, {"pair": "Ti1–Ti2", "distance_Å": 7.36, "neighbours": 6, "J_meV": 1.11}, {"pair": "Ti2–Ti2", "distance_Å": 3.87, "neighbours": 3, "J_meV": 4.9}, {"pair": "Ti2–Ti2", "distance_Å": 6.23, "neighbours": 1, "J_meV": 3.17}, {"pair": "Ti2–Ti2", "distance_Å": 7.38, "neighbours": 6, "J_meV": 0.75}, {"pair": "Ti1–Ti1", "distance_Å": 7.38, "neighbours": 6, "J_meV": 1.72}]}, "ground_state": {"method": "r²SCAN", "program": "dft", "energy_above_hull_meV_per_atom": 65, "magnetic_order": "ferromagnetic"}, "notes_on_the_results": {"notes": ["In this calculation it is a metal. The moment on Ru (0.18 μB) counts as induced, and not as a spin. Induced moments are by Hirshfeld's partitioning.", "All of one atom's couplings add up to: Ti1 +65.3, Ti2 +52.1 meV. The model fades them out between 12 and 24 Å, and each sum is of the faded ones, though the chief couplings are given whole.", "In the model this order is stable against every small turn, so no spiral, canting or other order lies lower.", "Moments this small change their size as they turn, which the model leaves out, so the temperatures may be wrong by a factor of two or more.", "The magnons are from linear spin-wave theory without anisotropy, and the stiffness D of ħω = Dq² is 295 meV Å², the geometric mean of three principal values that run from 180 to 760. That is an exchange stiffness A of 0.90 pJ/m. But the long waves depend too much on distant couplings for that to be given as a value. The higher magnons would be broadened by the electrons' spin flips. The model holds these small moments at a fixed size, so its magnons may be far off.", "The response is on a k-mesh of 432 points, with a smearing of 0.1 eV.", "A metal's distant couplings converge slowly. In our test on 142 metals of up to 16 atoms, by the force theorem, a k-mesh 1.5 times as fine, with the couplings faded out by 36 Å, changed the mean-field temperature by a median 1%. It changed those stiffnesses and magnon speeds that we would give as values by a median 3%, and one in ten by over 14%, and it reversed the order's stability against small turns in 9 of the metals."]}, "run_times": {"this_property": ["r²SCAN single point (10 atoms, 4×4×4 k-mesh, spin-polarised, light settings): 17 s on 4 vCPUs (Intel Xeon).", "r²SCAN single point with exchange couplings (10 atoms, 432 k-points, spin-polarised): 2.8 min on 16 vCPUs (Intel Xeon).", "UppASD, classical Heisenberg Monte Carlo temperature scan with the model's ground state and spin waves (3 spins and 1,032 couplings per cell, supercells of some thousands of spins): 9.6 min on 2 vCPUs (AMD EPYC).", "Together these used 65 vCPU-minutes."]}}